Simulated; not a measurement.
{"formula": "Y3Ni7As4", "space_group": "C2/m", "property": "optical response and colour of a metal", "method": {"name": "r²SCAN", "program": "dft", "known_error": "In our tests on 21 metals, its reflectance near 633 nm missed the measured one by 4 percentage points in the median, but by 19 to 28 in copper, TiN and AuAl₂, and in an earlier test by 38 in VN."}, "notes": ["The spectrum is that of independent particles, without local fields or spin–orbit coupling. The free electrons' damping isn't calculated, but taken as 0.1 eV. The transitions between bands are smeared by 0.1 eV, and their lifetimes, which would smooth peaks and dips, are left out.", "A reflectance is a flat surface's at normal incidence, and the colour is that of its mirror reflection in daylight. They and ε are means over polarisations. The film is free-standing and has that mean ε, and the sunlight is AM1.5G. The sphere is far smaller than the wavelength, and a value for a range is a mean over photon energy.", "The lowest plasmon is taken as the first energy at which ε₁ rises through zero with an ε₂ under 2, or under 5 if that zero is sharp. The strongest peak of energy loss can lie far higher. Over 8 eV ε₁ often grazes zero, so the plasmon can be many eV wide, and another zero could have counted. Its energy hasn't been tested against measurement."], "values": {"unscreened_plasma_energy_of_free_electrons_eV": 2.5, "least_unscreened_plasma_energy_over_polarisations_eV": 2.15, "polarisation_of_plasmon_and_onset": "in the direction in which the crystal conducts best", "lowest_plasmon_eV": 17.21, "interband_onset_eV": null, "reflectance_percent": {"450 nm": 45, "550 nm": 46, "633 nm": 47, "650 nm": 47}, "permittivity_at_633_nm": {"ε1": 5.1, "ε2": 17}, "interband_ε2": {"0.5 eV": 42, "0.75 eV": 33, "1 eV": 25, "1.25 eV": 19, "1.5 eV": 18, "2 eV": 17, "3 eV": 12, "5 eV": 8.2}, "colour_CIELAB": {"L*": 74, "a*": 0, "b*": 2, "C*": 2}, "sunlight_absorbed_by_an_opaque_piece_percent": 50, "daylight_through_a_10_nm_film_percent": 28, "width_of_hyperbolic_range_eV": 0.0, "absorption_of_a_small_sphere_in_water_um2_per_um3": {"400 to 700 nm": 15, "700 to 1350 nm": 6.6}, "mean_interband_ε2_from_800_to_2500_nm": 26}, "structure": {"cell": {"a": 14.783, "b": 3.938, "c": 8.928, "beta": 125.69}, "sites": [["Y", "2a", 0, 0, 0], ["Y", "4i", 0.322, 0, 0.3336], ["Ni", "2c", 0, 0, 0.5], ["Ni", "4i", 0.1389, 0, 0.4018], ["Ni", "4i", 0.3101, 0, 0.973], ["Ni", "4i", 0.4969, 0, 0.7151], ["As", "4i", 0.1127, 0, 0.8279], ["As", "4i", 0.3353, 0, 0.7176]], "relaxed_in": "r²SCAN", "starting_structure": "a calculated one from the Alexandria database"}, "ground_state": {"method": "r²SCAN", "program": "dft", "energy_above_hull_meV_per_atom": 79, "magnetic_order": "none"}, "notes_on_the_results": {"notes": ["The free electrons' plasma energy is 2.50 eV (3.0 along b, 2.3 at 20° from a and 2.2 at 16° from c). The plasmon is given for light polarised in the direction in which the crystal conducts best. That polarisation's ε₁ first rises through zero at 0.79 eV, but with an ε₂ of 26 that is too damped to count as a plasmon. The lowest zero that is sharp, or has little loss, is the plasmon at 17.21 eV.", "For light polarised in the direction in which the crystal conducts best, the ε₂ of the transitions between bands is already over 1 at 0.3 eV, the lowest energy that is looked at, so no onset is given. A clear window, in which it stays under 1 just above the plasmon, is looked for only where the plasmon lies under 5 eV.", "At 633 nm, depending on the polarisation, the reflectance runs from 43 to 50%, a contrast of 7 points.", "The absorption of a small sphere of it in water has no strong, clear peak between 0.5 and 5 eV, but rises to 45 μm² per μm³ by 5 eV. The sphere's plasmon needs ε₁ near −3.5 and a small ε₂.", "From 0.49 eV to 1.29 eV, ε₁ is negative for one polarisation and positive for another, and that is the widest of several such stretches. But to count as hyperbolic it has to be larger in size than ε₂ in both, and no such range is 0.05 eV wide. Within that stretch it comes nearest at 1.14 eV, where ε is −4.7 + 19i at 10° from c and 5.1 + 20i along b."]}, "run_times": {"this_property": ["r²SCAN single point with independent-particle optics (14 atoms, 288 k-points, 226 bands, k·p interpolation between the k-points): 2.1 min on 16 vCPUs (Intel Xeon)."]}}